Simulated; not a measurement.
{"property": "core-level binding energies and their shifts (XPS)", "surface": "bare β-Ga₂O₃(010)", "species": "SiH(NMe2)3 (tris(dimethylamino)silane), after a reaction on the surface. It is split into C4H12N2Si (bonded to the surface's Ga and O), H (bonded to the surface's Ga) and C2H6N (bonded to the surface's Ga). Within the adsorbate 1 Si–H and 1 Si–N bonds opened. Within the slab 2 Ga–O bonds opened and 1 Ga–O bond formed.", "structure_from": "r²SCAN+rVV10 in our DFT code relaxed it, after a search with a learned potential. That search was for the whole adsorbate and met this product on the way, so other products may lie lower, and the barrier to it wasn't calculated. In that functional it lies at -3.91 eV from the clean slab and the free adsorbate.", "series": ["Core levels of the products of the adsorption of the dimethylaminosilanes on bare β-Ga₂O₃(010), changing the number of amino groups", "Core levels of the products of the adsorption of SiH(NMe2)3 on bare oxides, changing the oxide", "Core levels of the products of the adsorption of SiH(NMe2)3 on β-Ga₂O₃(010), changing how the surface is ended"], "slab": "The slab was cut from the bulk crystal, with 6 planes, of which the lowest 2 are held. Its back is bare and relaxed. Here its cell has 48 Ga, 72 O, Si, 19 H, 6 C and 3 N in all, on 1.37 nm², which makes 0.73 of the added species per nm². The clean face is metastable, as a rearranged form of a slab of 120 atoms lies about 1.2 eV lower in r²SCAN+rVV10.", "definition": "A binding energy is the energy that takes one electron out of that atom's core shell, with the other electrons relaxed and the nuclei held, as in the main line of an X-ray photoelectron spectrum (XPS). It counts from the clean face's vacuum level, with the substrate's own lines held where they are on the clean face, as spectra are aligned in practice. A measured spectrum counts from the sample's Fermi level, and so lies several eV lower, so it's the distances between the lines here, the substrate's included, that compare with one. A shift is this line less the other, so that a positive one is a higher binding energy. Its initial-state part is the change in the depth of the shell's Kohn–Sham level without a hole, and its final-state part is the rest, which is negative where the hole is better screened. Satellites, multiplets and vibrations are left out.", "method": "Plane-wave PAW DFT in VASP 6.6.1, in r²SCAN, HSE06 and PBEsol, all on that one structure, with a cutoff of 450 eV, real-space projectors, Gaussian smearing of 0.05 eV, the Γ point, and the Coulomb kernel cut off across the vacuum. The PAW files are Ga_d, O, Si_GW, H, C and N_GW. Each energy is the difference of two self-consistent total energies, with and without the hole (ΔSCF). The hole is spherical and has no spin, and the rest of the core is frozen. The runs have no spin. The electron leaves the slab. Our own classical correction turns the thin slab, with a hole in every cell, into a thick solid with one hole. It treats the hole as a charge in a layered dielectric (after Komsa and Pasquarello, Phys. Rev. Lett. 110, 095505, 2013), whose permittivity is the slab's own answer to a field in r²SCAN. With a hole the bands' fillings are held, with few or no empty bands, so VASP's warnings of too few bands and of their order are expected. The energy is minimised until a step gains under 3 meV, or for at most 16 steps (twice, if those still gain over 30), in PBEsol from the ground state's orbitals, and then in each other functional from the last one's. That aims at the state which grows out of the ground state, though where the hole pulls an empty level down, electrons can drift into it. Charges are Bader's, from critic2, and count the hole's own. They're only a rough guide to a shift, since a hole makes its atom's basin swell, and the border between two atoms of one element moves easily. So a species' gain of Bader electrons overstates what the hole draws from the slab, most of all where its atom is bonded to the surface. A bond here is a distance within about 0.4 Å of the sum of two covalent radii. For H that is 0.3 Å, so a line's fragment may be named without an H that bridges to the surface.", "scale": "The calculation gives only differences, so each functional is made to match one measured line of each element, which no shift depends on: Si 2p3/2 at 107.1 eV in SiH4 gas (our estimate from the 107.3 eV that Ozaki et al., 2016 give for Si 2p, which we take for the doublet's centre); N 1s at 405.52 eV in NH3 gas (as given by Jana and Herbert, 2023); C 1s at 290.84 eV in CH4 gas (as given by Wang and Chong, 2025); Ga 2p3/2 at 1116.4 eV from the Fermi level in gallium (as given by the X-Ray Data Booklet), with HSE06 made to match r²SCAN on GaMe3 gas instead; O 1s at 539.9 eV in H2O gas (as given by Ozaki et al., 2016). ", "known_errors": "Our lab check was on OH, water and small molecules on oxides, half of them on TiO₂. r²SCAN missed 14 measured shifts between two lines of one element in one sample by 0.30 eV on average, or 11% of their mean size (HSE06 by 0.31 eV and PBEsol by 0.29 eV), and by 1.1 at most, and had the right sign in 14 of the 14 of 0.2 eV or more. It missed 4 distances between lines of unlike elements by 0.34 eV on average, or 0.16% (HSE06 by 0.26 eV and PBEsol by 0.53 eV), and by 0.5 at most. That met our own marks. It had no case like this one, with such a species on this sort of substrate, so these values' errors may be larger. The scale of Ga is set in a metallic crystal, and carries over to other materials less well. On such scales r²SCAN's binding energies of gases were off from measurements by -0.1 to +0.1 eV for Sn, -1.2 to -0.3 eV for Ti, -1.1 to -0.3 eV for Cr, +0.3 to +0.4 eV for Fe and +0.2 to +0.9 eV for Co (at most 0.3%), and no other element was tested. A distance between such a line and another element's has that error too, and shifts between like compounds should be surer. On the molecules by which we chose the PAW files, r²SCAN's shifts differed on average from those of all-electron PySCF, whose whole core relaxes, by 0.18 eV for Si (7%; 6 molecules; 0.11 eV in the final-state part alone), 0.04 eV for N (1%; 8 molecules; 0.02 eV in the final-state part alone), 0.05 eV for C (1%; 10 molecules; 0.03 eV in the final-state part alone), 0.04 eV for Ga (2%; 4 molecules; 0.29 eV in the final-state part alone) and 0.03 eV for O (2%; 8 molecules; 0.05 eV in the final-state part alone). In tests on a few insulators and semiconductors, a line moved by 0.03 eV on average and 0.16 at most with the holes twice as far apart, at the same coverage (21 holes, in PBEsol); by 0.03 eV on average and 0.10 at most with a thicker slab (9 holes, in PBEsol); by 0.01 eV on average and 0.08 at most with a finer k-mesh (15 holes, in PBEsol); by 0.03 eV on average and 0.13 at most with a cutoff of 600 eV and exact projectors (9 holes, in r²SCAN). Between our thin slabs of one compound, the distance of the substrate's own lines from each other varies by up to about 0.4 eV (0.7 in SrTiO₃). No shift of a surface species from a free molecule was checked against measurements, and such a one also has the error of the face's vacuum level. The lines are for this coverage, and include the field of the species in the other cells. In three PBEsol tests outside metals, a quarter of the coverage moved a line by 0.14 to 0.37 eV, or 14 to 27% of the species' change to the vacuum level. A line also depends on its structure: bonds 0.02 Å shorter moved one molecule's Hf 4f by 0.22 eV.", "not_calculated": "The lines of 3 further sorts of atom in or beside the species.", "substrate": {"about": "Its own lines are of a hole on one atom near the clean slab's middle, which is only 4 Å under its outermost atoms, moved by their initial-state shifts to the mean of that element's atoms there.", "binding_energy_eV": {"Ga 2p3/2": {"r²SCAN": 1123.11, "HSE06": 1123.21, "PBEsol": 1122.89}, "O 1s": {"r²SCAN": 536.34, "HSE06": 536.29, "PBEsol": 536.42}}, "standard_deviation_of_those_atoms'_levels_in_r²SCAN_eV": {"Ga": 0.11, "O": 0.21}, "electronic_permittivity_in_the_slab's_middle_in_r²SCAN": 3.9, "change_of_the_vacuum_level_from_the_clean_face's_in_r²SCAN_eV": -1.14}, "lines": [{"line": "Si 2p3/2", "atom": "Si1", "which_is": "Si in C4H12N2Si, bonded to 2 N, and to 2 O of the surface", "atoms_like_it_with_itself": 1, "bond_lengths_ang": {"N": [1.69, 1.81], "surface O": [1.63, 1.64]}, "height_over_the_clean_face's_outermost_heavy_atom_ang": 1.1, "binding_energy_eV": {"r²SCAN": 108.1, "HSE06": 108.14, "PBEsol": 107.93}, "shifts": [{"from": "free SiH(NMe2)3's Si bonded to H and 3 N", "eV": {"r²SCAN": 1.94, "HSE06": 1.93, "PBEsol": 1.85}, "initial-state_part_in_r²SCAN_eV": 2.96, "final-state_part_in_r²SCAN_eV": -1.02}], "in_r²SCAN": {"bader_charge_without_and_with_the_hole_e": [3.11, 3.15], "species'_gain_of_bader_electrons_with_the_hole": 0.43, "correction_for_the_hole's_images_already_included_eV": 2.43}}, {"line": "N 1s", "atom": "N2", "which_is": "N in C4H12N2Si, bonded to 2 C and Si, and to Ga of the surface", "atoms_like_it_with_itself": 1, "bond_lengths_ang": {"C": [1.49, 1.5], "Si": [1.81], "surface Ga": [1.99]}, "height_over_the_clean_face's_outermost_heavy_atom_ang": 1.5, "binding_energy_eV": {"r²SCAN": 405.6, "HSE06": 405.67, "PBEsol": 405.73}, "shifts": [{"from": "free SiH(NMe2)3's N bonded to 2 C and Si", "eV": {"r²SCAN": 1.85, "HSE06": 1.88, "PBEsol": 1.82}, "initial-state_part_in_r²SCAN_eV": 3.24, "final-state_part_in_r²SCAN_eV": -1.39}], "in_r²SCAN": {"bader_charge_without_and_with_the_hole_e": [-1.47, -1.31], "species'_gain_of_bader_electrons_with_the_hole": 0.26, "correction_for_the_hole's_images_already_included_eV": 2.44}}, {"line": "C 1s", "atom": "C3", "which_is": "C in C2H6N, bonded to 3 H and N", "atoms_like_it_with_itself": 1, "bond_lengths_ang": {"H": [1.09, 1.1, 1.1], "N": [1.46]}, "height_over_the_clean_face's_outermost_heavy_atom_ang": 2.4, "binding_energy_eV": {"r²SCAN": 290.52, "HSE06": 290.49, "PBEsol": 290.53}, "shifts": [{"from": "free SiH(NMe2)3's C bonded to 3 H and N", "eV": {"r²SCAN": -0.61, "HSE06": -0.65, "PBEsol": -0.58}, "initial-state_part_in_r²SCAN_eV": 0.57, "final-state_part_in_r²SCAN_eV": -1.18}], "in_r²SCAN": {"bader_charge_without_and_with_the_hole_e": [0.33, -0.78], "species'_gain_of_bader_electrons_with_the_hole": 0.22, "correction_for_the_hole's_images_already_included_eV": 2.52}}, {"line": "C 1s", "atom": "C4", "which_is": "C in C2H6N, bonded to 3 H and N", "atoms_like_it_with_itself": 1, "bond_lengths_ang": {"H": [1.09, 1.1, 1.2], "N": [1.4]}, "height_over_the_clean_face's_outermost_heavy_atom_ang": 2.0, "binding_energy_eV": {"r²SCAN": 291.29, "HSE06": 291.39, "PBEsol": 291.21}, "shifts": [{"from": "free SiH(NMe2)3's C bonded to 3 H and N", "eV": {"r²SCAN": 0.16, "HSE06": 0.25, "PBEsol": 0.1}, "initial-state_part_in_r²SCAN_eV": 1.71, "final-state_part_in_r²SCAN_eV": -1.55}], "in_r²SCAN": {"bader_charge_without_and_with_the_hole_e": [0.45, -0.66], "species'_gain_of_bader_electrons_with_the_hole": 0.26, "correction_for_the_hole's_images_already_included_eV": 2.44}}, {"line": "N 1s", "atom": "N5", "which_is": "N in C2H6N, bonded to 2 C, and to Ga of the surface", "atoms_like_it_with_itself": 1, "bond_lengths_ang": {"C": [1.4, 1.46], "surface Ga": [1.89]}, "height_over_the_clean_face's_outermost_heavy_atom_ang": 1.7, "binding_energy_eV": {"r²SCAN": 403.6, "HSE06": 403.57, "PBEsol": 403.78}, "shifts": [{"from": "free SiH(NMe2)3's N bonded to 2 C and Si", "eV": {"r²SCAN": -0.15, "HSE06": -0.22, "PBEsol": -0.13}, "initial-state_part_in_r²SCAN_eV": 1.41, "final-state_part_in_r²SCAN_eV": -1.56}], "in_r²SCAN": {"bader_charge_without_and_with_the_hole_e": [-1.3, -1.2], "species'_gain_of_bader_electrons_with_the_hole": 0.35, "correction_for_the_hole's_images_already_included_eV": 2.43}}, {"line": "N 1s", "atom": "N6", "which_is": "N in C4H12N2Si, bonded to 2 C and Si", "atoms_like_it_with_itself": 1, "bond_lengths_ang": {"C": [1.46, 1.46], "Si": [1.69]}, "height_over_the_clean_face's_outermost_heavy_atom_ang": 2.7, "binding_energy_eV": {"r²SCAN": 404.57, "HSE06": 404.59, "PBEsol": 404.72}, "shifts": [{"from": "free SiH(NMe2)3's N bonded to 2 C and Si", "eV": {"r²SCAN": 0.83, "HSE06": 0.81, "PBEsol": 0.81}, "initial-state_part_in_r²SCAN_eV": 1.84, "final-state_part_in_r²SCAN_eV": -1.01}], "in_r²SCAN": {"bader_charge_without_and_with_the_hole_e": [-1.59, -1.35], "species'_gain_of_bader_electrons_with_the_hole": 0.2, "correction_for_the_hole's_images_already_included_eV": 2.58}}, {"line": "C 1s", "atom": "C7", "which_is": "C in C4H12N2Si, bonded to 3 H and N", "atoms_like_it_with_itself": 3, "bond_lengths_ang": {"H": [1.09, 1.09, 1.09], "N": [1.49]}, "height_over_the_clean_face's_outermost_heavy_atom_ang": 2.2, "binding_energy_eV": {"r²SCAN": 291.42, "HSE06": 291.43, "PBEsol": 291.37}, "shifts": [{"from": "free SiH(NMe2)3's C bonded to 3 H and N", "eV": {"r²SCAN": 0.29, "HSE06": 0.29, "PBEsol": 0.25}, "initial-state_part_in_r²SCAN_eV": 1.4, "final-state_part_in_r²SCAN_eV": -1.11}], "in_r²SCAN": {"bader_charge_without_and_with_the_hole_e": [0.28, -0.82], "species'_gain_of_bader_electrons_with_the_hole": 0.17, "range_of_the_like_atoms'_initial-state_shifts_from_this_one_eV": [-0.01, 0.09], "correction_for_the_hole's_images_already_included_eV": 2.52}}, {"line": "C 1s", "atom": "C8", "which_is": "C in C4H12N2Si, bonded to 3 H and N", "atoms_like_it_with_itself": 1, "bond_lengths_ang": {"H": [1.09, 1.09, 1.09], "N": [1.5]}, "height_over_the_clean_face's_outermost_heavy_atom_ang": 2.2, "binding_energy_eV": {"r²SCAN": 291.83, "HSE06": 291.85, "PBEsol": 291.76}, "shifts": [{"from": "free SiH(NMe2)3's C bonded to 3 H and N", "eV": {"r²SCAN": 0.7, "HSE06": 0.71, "PBEsol": 0.65}, "initial-state_part_in_r²SCAN_eV": 1.86, "final-state_part_in_r²SCAN_eV": -1.16}], "in_r²SCAN": {"bader_charge_without_and_with_the_hole_e": [0.3, -0.82], "species'_gain_of_bader_electrons_with_the_hole": 0.16, "correction_for_the_hole's_images_already_included_eV": 2.51}}, {"line": "Ga 2p3/2", "atom": "Ga9", "which_is": "surface Ga bonded to 3 O, and to N of the species", "atoms_like_it_with_itself": 1, "bond_lengths_ang": {"O": [1.8, 1.88, 1.9], "species N": [1.89]}, "height_over_the_clean_face's_outermost_heavy_atom_ang": 0.1, "binding_energy_eV": {"r²SCAN": 1122.74, "HSE06": 1122.78, "PBEsol": 1122.6}, "shifts": [{"from": "the substrate's own line", "eV": {"r²SCAN": -0.37, "HSE06": -0.43, "PBEsol": -0.29}, "initial-state_part_in_r²SCAN_eV": -0.23, "final-state_part_in_r²SCAN_eV": -0.14}], "in_r²SCAN": {"bader_charge_without_and_with_the_hole_e": [1.84, 2.21], "correction_for_the_hole's_images_already_included_eV": 2.3}}, {"line": "Ga 2p3/2", "atom": "Ga10", "which_is": "surface Ga bonded to 3 O, and to N of the species", "atoms_like_it_with_itself": 1, "bond_lengths_ang": {"O": [1.77, 1.87, 1.92], "species N": [1.99]}, "height_over_the_clean_face's_outermost_heavy_atom_ang": -0.3, "binding_energy_eV": {"r²SCAN": 1123.21, "HSE06": 1123.29, "PBEsol": 1123.0}, "shifts": [{"from": "the substrate's own line", "eV": {"r²SCAN": 0.11, "HSE06": 0.07, "PBEsol": 0.11}, "initial-state_part_in_r²SCAN_eV": 0.29, "final-state_part_in_r²SCAN_eV": -0.18}], "in_r²SCAN": {"bader_charge_without_and_with_the_hole_e": [1.81, 2.17], "correction_for_the_hole's_images_already_included_eV": 2.27}}, {"line": "O 1s", "atom": "O11", "which_is": "surface O bonded to 2 Ga, and to Si of the species", "atoms_like_it_with_itself": 1, "bond_lengths_ang": {"Ga": [1.9, 2.23], "species Si": [1.63]}, "height_over_the_clean_face's_outermost_heavy_atom_ang": 0.1, "binding_energy_eV": {"r²SCAN": 537.13, "HSE06": 537.06, "PBEsol": 537.17}, "shifts": [{"from": "the substrate's own line", "eV": {"r²SCAN": 0.79, "HSE06": 0.77, "PBEsol": 0.74}, "initial-state_part_in_r²SCAN_eV": 0.53, "final-state_part_in_r²SCAN_eV": 0.26}], "in_r²SCAN": {"bader_charge_without_and_with_the_hole_e": [-1.49, -0.89], "correction_for_the_hole's_images_already_included_eV": 2.33}}, {"line": "O 1s", "atom": "O12", "which_is": "surface O bonded to 2 Ga, and to Si of the species", "atoms_like_it_with_itself": 1, "bond_lengths_ang": {"Ga": [1.87, 2.11], "species Si": [1.64]}, "height_over_the_clean_face's_outermost_heavy_atom_ang": 0.1, "binding_energy_eV": {"r²SCAN": 537.78, "HSE06": 537.73, "PBEsol": 537.79}, "shifts": [{"from": "the substrate's own line", "eV": {"r²SCAN": 1.44, "HSE06": 1.44, "PBEsol": 1.36}, "initial-state_part_in_r²SCAN_eV": 1.14, "final-state_part_in_r²SCAN_eV": 0.3}], "in_r²SCAN": {"bader_charge_without_and_with_the_hole_e": [-1.48, -0.87], "correction_for_the_hole's_images_already_included_eV": 2.31}}, {"line": "Ga 2p3/2", "atom": "Ga13", "which_is": "surface Ga bonded to H and 3 O", "atoms_like_it_with_itself": 1, "bond_lengths_ang": {"H": [1.54], "O": [1.78, 1.89, 1.94]}, "height_over_the_clean_face's_outermost_heavy_atom_ang": 0.0, "binding_energy_eV": {"r²SCAN": 1122.16, "HSE06": 1122.17, "PBEsol": 1122.05}, "shifts": [{"from": "the substrate's own line", "eV": {"r²SCAN": -0.94, "HSE06": -1.05, "PBEsol": -0.84}, "initial-state_part_in_r²SCAN_eV": -0.72, "final-state_part_in_r²SCAN_eV": -0.22}], "in_r²SCAN": {"bader_charge_without_and_with_the_hole_e": [1.65, 2.03], "correction_for_the_hole's_images_already_included_eV": 2.28}}, {"line": "Ga 2p3/2", "atom": "Ga14", "which_is": "surface Ga bonded to 5 O", "atoms_like_it_with_itself": 1, "bond_lengths_ang": {"O": [1.8, 1.88, 1.95, 2.01, 2.2]}, "height_over_the_clean_face's_outermost_heavy_atom_ang": -1.6, "binding_energy_eV": {"r²SCAN": 1123.09, "HSE06": 1123.22, "PBEsol": 1122.86}, "shifts": [{"from": "the substrate's own line", "eV": {"r²SCAN": -0.02, "HSE06": 0.0, "PBEsol": -0.03}, "initial-state_part_in_r²SCAN_eV": 0.03, "final-state_part_in_r²SCAN_eV": -0.05}], "in_r²SCAN": {"bader_charge_without_and_with_the_hole_e": [1.92, 2.28], "correction_for_the_hole's_images_already_included_eV": 2.19}}], "agreement_of_the_functionals": {"shifts_whose_sign_they_agree_on": 11, "shifts_whose_sign_they_disagree_on": 0, "other_shifts_within_0.1_eV_of_zero_in_one_or_more": 3, "their_mean_span": "0.08 eV, or 11% of the shifts' mean size"}, "clean_face's_top_atoms'_binding_energies_in_r²SCAN_eV": ["O bonded to 2 Ga, 0.0 Å deep: 535.48", "Ga bonded to 3 O, 0.4 Å deep: 1123.61", "O bonded to 3 Ga, 0.0 Å deep: 536.66", "Ga bonded to 4 O, 0.4 Å deep: 1123.31", "Ga bonded to 6 O, 1.5 Å deep: 1123.10", "O bonded to 4 Ga, 1.7 Å deep: 536.50", "Ga bonded to 4 O, 1.5 Å deep: 1122.93", "O bonded to 3 Ga, 1.7 Å deep: 536.18"], "structure": {"about": "In Å, with z along the outward normal. The atoms with lines are numbered, and the rest of the species and the slab's nearest atoms follow.", "cell_ang": [[11.595, 0.0, 0.0], [-2.913, 11.854, 0.0], [0.0, 0.0, 23.0]], "atoms": ["Si1 0.00 0.00 0.00", "N2 0.66 1.66 0.30", "C3 2.86 -3.22 1.21", "C4 4.77 -1.86 0.83", "N5 3.40 -2.02 0.59", "N6 -0.46 -0.59 1.51", "C7 -0.27 2.55 1.04", "C8 1.98 1.66 1.03", "Ga9 2.89 -1.26 -1.06", "Ga10 1.17 2.39 -1.48", "O11 1.17 -0.46 -1.03", "O12 -1.27 -0.01 -1.04", "Ga13 -0.19 -3.36 -1.14", "Ga14 5.27 -0.29 -2.77", "H 3.33 -4.12 0.82", "H 1.79 -3.30 1.02", "H 3.02 -3.17 2.30", "H 5.16 -0.89 0.54", "H 5.47 -2.61 0.21", "H 5.06 -2.15 1.85", "C -1.81 -1.09 1.75", "C 0.50 -1.11 2.47", "H -2.55 -0.53 1.18", "H -2.05 -0.96 2.81", "H -1.90 -2.16 1.50", "H 0.35 -0.66 3.46", "H 1.53 -0.93 2.15", "H 0.39 -2.20 2.58", "H 1.83 1.34 2.06", "H 2.37 2.68 1.03", "H 2.70 1.01 0.54", "H -1.25 2.55 0.56", "H -0.35 2.19 2.07", "H 0.11 3.57 1.02", "H -0.03 -2.52 0.14", "O 1.22 4.13 -1.17", "O -1.67 -4.34 -1.31", "O 4.19 -0.05 -1.35", "Ga 5.62 -3.49 -1.41", "O 2.48 1.89 -2.72", "Ga -3.05 -0.23 -1.61", "O 4.21 -0.23 -4.32", "O 2.65 -2.17 -2.69", "O 1.32 -4.47 -1.31", "O -0.10 1.69 -2.73", "O -0.14 -2.23 -2.72", "O 5.69 -2.19 -2.75", "O 5.69 1.68 -2.77", "Ga -0.17 -0.36 -2.81", "O 6.88 -0.12 -4.26", "O -1.66 3.84 -1.24", "O 4.09 -4.36 -1.39", "O -4.35 0.44 -0.58", "Ga 1.24 4.98 -2.74", "O 7.17 -4.43 -1.25", "Ga 1.36 1.90 -4.35", "O -3.15 1.55 -2.70", "O -3.12 -1.81 -2.55"]}, "run_times": ["the ground state of a slab in VASP, in PBEsol and then r²SCAN and then HSE06, with its answer to a field (149 atoms): 3,208 s on 16 vCPUs (AMD EPYC).", "a core hole of a slab in VASP, in PBEsol and then r²SCAN and then HSE06, 14 runs (149 atoms): 1,780 to 2,229 s each on 16 vCPUs (AMD EPYC, Intel Xeon)."]}